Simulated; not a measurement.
{"formula": "LaAuSb2", "space_group": "P4/nmm", "property": "sound speeds, the Debye temperature, and rough estimates of the thermal conductivity", "method": {"name": "Christoffel's equation for sound, starting from the crystal as relaxed in optB86b-vdW", "program": "VASP 6.6.1", "run_in": "optB86b-vdW", "by_quantity": ["Debye temperature, longitudinal speed of sound, transverse speed of sound: optB86b-vdW, from the elastic constants"], "in_general": "The elastic constants, from strained cells in the ground state's own method, give the speeds and the Debye temperature. Cahill's model gives the conductivity of a glass, and Slack's formula a rough one for the crystal, with no scattering calculated and the anharmonicity guessed from Poisson's ratio. In our test on 51 measured crystals, with r²SCAN's elastic constants, Slack's was typically off by a factor of 2.6, either way. The ground state's own program gives the stresses. Our own scripts fit the elastic constants to them, and apply the published formulas."}, "caution": "Some of these results are doubtful; see the notes after them.", "values": {"longitudinal_sound_speed_of_a_polycrystal_in_km/s": 3.45, "shear_sound_speed_of_a_polycrystal_in_km/s": 1.79, "Debye_mean_of_the_sound_speeds_in_km/s": 1.99, "highest_sound_speed_in_any_direction_in_km/s": 3.7, "lowest_sound_speed_in_any_direction_in_km/s": 1.54, "acoustic_impedance_of_a_polycrystal_in_MRayl": 32.0, "Debye_temperature_from_the_elastic_constants_in_K": 200, "least_lattice_thermal_conductivity_at_300_K_by_Cahill's_model_in_W/(m_K)": 0.43, "lattice_thermal_conductivity_at_300_K_by_Slack's_formula_in_W/(m_K)": null}, "structure": {"origin_choice": 2, "cell": {"a": 4.465, "c": 10.409}, "sites": [["La", "2c", 0.25, 0.25, 0.2514], ["Au", "2a", 0.75, 0.25, 0], ["Sb", "2b", 0.75, 0.25, 0.5], ["Sb", "2c", 0.25, 0.25, 0.826]], "relaxed_in": "optB86b-vdW", "starting_structure": "a measured one from the Crystallography Open Database"}, "notes_on_the_results": {"notes": ["Sound, from the elastic constants by VASP's optB86b-vdW: in a polycrystal 3.45 km/s lengthwise and 1.79 in shear, from a bulk modulus of 70.8 GPa, a shear modulus of 29.7 GPa and a density of 9.27 g/cm³. Its acoustic impedance is 32.0 MRayl.", "The three waves' speeds in km/s are 3.51, 2.18 and 1.78 along a; 3.07, 1.78 and 1.78 along c. Over all directions they range from 1.54 to 3.70.", "Debye temperature: 200 K, from a mean speed of 1.99 km/s, which is over the single crystal's directions and weights the slowest waves most.", "Cahill's model gives 0.43 W/(m K) at 300 K for the conductivity that its lattice would have as a glass, which is roughly the least that it could have.", "In optB86b-vdW it is a metal, whose electrons carry and scatter heat, so Slack's estimate is left out.", "A strain moves atoms by up to 0.07 Å, so a constant may depend on the strain's size."]}, "run_times": {"this_calculation": ["The learned potential PET-OMat, finite-difference Hessian to precondition DFT's relaxation, 5 runs (8 atoms): 9 to 12 s each on 4 vCPUs (Intel Xeon), summing to 56 s.", "VASP, optB86b-vdW relaxation in a fixed cell for the elastic constants, 5 runs (8 atoms, 1,575 k-points): from 12 min (3 steps) to 88 min (4 steps) on 16 vCPUs (Intel Xeon), summing to 3.7 h.", "VASP, optB86b-vdW single point for the elastic constants (8 atoms, 1,575 k-points): 7.0 min on 16 vCPUs (AMD EPYC).", "Together these used 61 vCPU-hours."]}}